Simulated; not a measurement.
{"formula": "MnPd6Ag", "space_group": "P4/mmm", "property": "Bader charges", "method": {"name": "r²SCAN, with Bader's analysis of the density", "program": "our DFT code", "known_error": "In our tests on over 100 crystals, our DFT code's and VASP's mean charges of an element differed by 0.01 e in the median, and by about 0.3 e at most, in perchlorates, where our DFT code's match a calculation with all the electrons."}, "notes": ["Sites are numbered by element in the order of the structure's list, and are given only where an element's atoms differ by 0.05 e or more.", "A Bader charge is not an oxidation state: in a salt it's usually smaller, and in an alloy it also counts how the atoms share the space.", "Our own script averages the atoms' charges, and gives any maximum of the density on a bond between two like atoms of a non-metal or metalloid to those atoms.", "Electrons between the atoms, as in an electride, count as an atom's unless the density has a maximum there.", "The remaining notes are on the crystal's structure and ground state.", "r²SCAN can give a metal moments that are too large, or that the real one lacks, and can choose the wrong order."], "structure": {"cell": {"a": 3.924, "c": 7.88}, "sites": [["Mn", "1a", 0, 0, 0], ["Pd", "1c", 0.5, 0.5, 0], ["Pd", "1d", 0.5, 0.5, 0.5], ["Pd", "4i", 0, 0.5, 0.2438], ["Ag", "1b", 0, 0, 0.5]], "relaxed_in": "r²SCAN", "starting_structure": "a calculated one from the Alexandria database"}, "values": {"mean_charges_e": {"Mn": 0.99, "Pd": -0.19, "Ag": 0.15}, "charges_of_unlike_sites_e": {"Pd1": -0.27, "Pd2": -0.09, "Pd3": -0.2}, "mean_basin_volumes_Å3": {"Mn": 10.7, "Pd": 15.9, "Ag": 14.9}}, "ground_state": {"method": "r²SCAN", "program": "our DFT code", "energy_above_hull_meV_per_atom": 14, "magnetic_order": "antiferromagnetic"}, "run_times": {"this_property": ["Our DFT code, r²SCAN single point with Bader charges (16 atoms, 392 k-points, spin-polarised): 33 s on 16 vCPUs (AMD EPYC)."]}}